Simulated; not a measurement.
{"formula": "NiRh2Se2", "space_group": "Ibam", "property": "electric field gradients and quadrupole couplings", "method": {"name": "r²SCAN", "program": "our DFT code", "known_error": "In our tests on 74 crystals, 83 quadrupole couplings of various elements lay typically 10% from the measured ones, and within 25% four times in five, though small ones can be far off."}, "notes": ["The gradients are for atoms at rest. Vzz is the tensor's principal value of largest size. A coupling is the size of eQVzz/h, for the isotope's tabulated quadrupole moment Q (Stone, IAEA, INDC(NDS)-0833, 2021).", "The gradient at Ni is less sure than the known error says. In our repeats of gradients over 0.3 × 10²¹ V/m² that passed our other checks, our DFT code's and VASP's sizes differed by over a quarter at 17 of 48 sites of Ni and 12 of 44 of Ir, against 4% of all others."], "caution": "Some of these results are doubtful; see the notes after them.", "structure": {"cell": {"a": 6.013, "b": 10.298, "c": 4.861}, "sites": [["Ni", "4a", 0, 0, 0.25], ["Rh", "8j", 0.1249, 0.385, 0], ["Se", "8j", 0.2305, 0.1454, 0]], "relaxed_in": "r²SCAN", "starting_structure": "a calculated one from the Alexandria database"}, "values": {"sites": {"Ni": {"Vzz_1e21_V_per_m2": -3.87, "asymmetry": 0.73, "Vzz_axis": "along c (towards a neighbouring Ni)", "isotope": "61Ni", "quadrupole_coupling_size_MHz": 15.2, "highest_NQR_line_MHz": 8.23}, "Rh": {"Vzz_1e21_V_per_m2": 3.63, "asymmetry": 0.73}, "Se": {"Vzz_1e21_V_per_m2": -4.44, "asymmetry": 0.53}}}, "ground_state": {"method": "r²SCAN", "program": "our DFT code", "energy_above_hull_meV_per_atom": 72, "magnetic_order": "none"}, "notes_on_the_results": {"notes": ["By Löwdin's projections, Ni's d orbitals hold 8.91 electrons, and dxy + dx²−y² − (dxz + dyz)/2 − dz² is −0.05, with z along the axis of Vzz. These counts move charge from anions to cations, so they compare only between sites with like neighbours, and to about 0.03 electron. A positive imbalance makes Vzz more positive, but uneven p orbitals, which aren't counted, often outweigh it.", "At Rh and Se, a coarser mesh of k-points may change the gradient by up to a quarter, or by 0.04 × 10²¹ V/m² where it is small."]}, "run_times": {"this_property": ["Our DFT code, r²SCAN single point with electric field gradients, 2 runs (10 atoms): 19 s (1,280 k-points) and 42 s (3,072 k-points) on 16 vCPUs (AMD EPYC).", "Our DFT code, r²SCAN single point (10 atoms, 600 k-points): 46 s on 4 vCPUs (AMD EPYC).", "Together these used 19 vCPU-minutes."]}}